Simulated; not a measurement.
{"formula": "TlAgCu2F8", "space_group": "I422", "property": "refractive index and optical absorption", "method": {"name": "r²SCAN by independent particles, moved to HSE06's gap, without excitons, local fields, phonons or spin–orbit coupling", "program": "dft", "known_error": "We have no test on magnets, and in our tests on 54 other crystals with direct gaps over 1.2 eV, it missed the refractive index measured below the gap by 3% on average."}, "notes": ["Spin–orbit coupling, which is left out, narrows the band gap by an estimated 0.12 eV, and may move the onsets by as much.", "The onsets share the error of HSE06's gap. In our tests on 44 magnetic insulators of 3d metals, HSE06 missed the measured gap, mostly an edge of absorption, by 0.7 eV on average, and was usually too wide.", "The remaining notes are on the crystal's structure and ground state.", "With spin–orbit coupling a gap in r²SCAN is usually too narrow, so it needn't be nearer the real one than the gap without.", "r²SCAN can choose the wrong magnetic order, or give one to a crystal that really has none."], "caution": "Some of these results are doubtful; see the notes after them.", "values": {"refractive_index_at_long_wavelengths": 1.76, "electronic_permittivity": 3.09, "refractive_index_at_589_nm": 1.87, "refractive_index_at_589_nm_by_polarisation": {"across c": 1.86, "along c": 1.89}, "birefringence_at_long_wavelengths": 0.033, "birefringence_at_589_nm": 0.029, "abbe_number": null, "onset_of_direct_absorption_at_1_per_μm_eV": 2.61, "onset_above_band_gap_eV": 0.28, "onset_of_direct_absorption_at_10_per_μm_eV": 2.67, "direct_absorption_at_589_nm_per_μm": 0, "efficiency_of_an_ideal_solar_cell_0.5_μm_thick_by_direct_absorption_percent": 9.0}, "structure": {"cell": {"a": 5.47, "c": 10.235}, "sites": [["Tl", "2a", 0, 0, 0], ["Ag", "2b", 0, 0, 0.5], ["Cu", "4d", 0, 0.5, 0.25], ["F", "16k", 0.161, 0.3071, 0.1229]], "relaxed_in": "r²SCAN", "starting_structure": "a calculated one, made by putting other elements into a structure from the Materials Project or the Crystallography Open Database and relaxing it with the learned potential PET-OMat"}, "ground_state": {"method": "r²SCAN", "program": "dft", "energy_above_hull_meV_per_atom": 1, "magnetic_order": "antiferromagnetic"}, "notes_on_the_results": {"notes": ["Every transition is moved up by 1.33 eV, which makes the least direct gap 2.34 eV, as in HSE06. That is also its band gap.", "The transition across r²SCAN's least direct gap is forbidden or nearly so: its Kane energy 2|p|²/m is under 0.01 eV. The first transition at that point whose mean Kane energy is 1 eV or more lies 3.04 eV higher.", "The polarisations' onsets lie close together: their spread, from where one reaches 1 per μm to where all do, is 0.03 eV.", "Up to 9 eV, the mean ε₂, smoothed by 0.1 eV, has 7 peaks, of which the lowest in energy and the most prominent are 2.7 at 2.7 eV, 1.8 at 3.9 eV, 1.7 at 5.9 eV and 2.2 at 7.0 eV.", "The mean index rises by 0.3096 from 656 to 486 nm, for an Abbe number of 2.8, which doesn't count, since the crystal absorbs at or near those wavelengths.", "Sunlight (AM1.5G) offers 8.4 mA/cm² above the band gap of 2.34 eV, of which a film 500 nm thick on a mirror, with no reflection at its front, absorbs 4.8. With only the radiative loss of a perfect absorber with that gap, a film's efficiency would be 9.0%. That is as uncertain as the absorption near the edge.", "The shift exceeds the gap that it corrects, so the strength of the absorption near the edge is uncertain. Where that absorption is strong, the index is uncertain too, even at long wavelengths. In a magnet one shift for all transitions is crude, and those within an ion's own shell, which colour many such crystals, are missing. If p, d or f levels of Tl form a band edge, spin–orbit coupling mixes them, which can brighten a weak or forbidden transition, though not one that parity forbids.", "The remaining notes are on the crystal's structure and ground state.", "Without a U, the gap in r²SCAN of a compound with moments on an open d shell can be several times too narrow."]}, "run_times": {"this_property": ["HSE06 single point with band energies (24 atoms, 32 k-points, bands at 1 k-point, spin-polarised): 73 s on 16 vCPUs (Intel Xeon).", "r²SCAN single point with independent-particle optics (24 atoms, 128 k-points, 194 bands, k·p interpolation between the k-points, spin-polarised): 1.8 min on 16 vCPUs (Intel Xeon).", "r²SCAN single point with independent-particle optics (24 atoms, 128 k-points, 1 k-point for the optics, 31 empty bands, spin-polarised): 48 s on 16 vCPUs (Intel Xeon).", "Together these used 61 vCPU-minutes."]}}